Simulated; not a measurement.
{"formula": "Ba4YPu3O12", "space_group": "P-1", "property": "magnetic ground state among collinear orders", "method": {"name": "r²SCAN+U (U = 1 eV on Pu)", "program": "dft", "known_error": "Our tests don't give its error for the magnetic order of a compound of Np or Pu, and it can choose the wrong order, or give one to a crystal that really has none."}, "notes": ["The moments are spins alone, and a site's is that within a sphere whose radius is about 0.4 of its atom's shortest bond.", "A label such as Pu2 counts that element's sites, in the structure's order.", "The values with spin–orbit coupling rest on a further run, with no atom moved and the spins started along c. All the others leave it out. A small change in an actinide's spin doesn't show that the coupling matters little.", "The crystal's structure is within 0.1 Å of space group C2/m.", "The moments on plutonium are the spins alone, without the orbital moment, which opposes the spin and is usually as large or larger. The real moments on plutonium, and their order, may be quite different, or they may vanish.", "With spin–orbit coupling a gap in r²SCAN+U is usually too narrow, so it needn't be nearer the real one than the gap without.", "With a U, an order of the f orbitals can distort a crystal far more than it really does."], "caution": "Some of these results are doubtful; see the notes after them.", "structure": {"cell": {"a": 7.549, "b": 7.566, "c": 7.569, "alpha": 110.16, "beta": 109.95, "gamma": 108.18}, "sites": [["Ba", "1a", 0, 0, 0], ["Ba", "1e", 0.5, 0.5, 0], ["Ba", "1f", 0.5, 0, 0.5], ["Ba", "1g", 0, 0.5, 0.5], ["Y", "1b", 0, 0, 0.5], ["Pu", "1c", 0, 0.5, 0], ["Pu", "1d", 0.5, 0, 0], ["Pu", "1h", 0.5, 0.5, 0.5], ["O", "2i", 0.0436, 0.2564, 0.8067], ["O", "2i", 0.241, 0.5473, 0.2914], ["O", "2i", 0.2458, 0.7391, 0.9982], ["O", "2i", 0.2513, 0.9465, 0.7042], ["O", "2i", 0.2579, 0.2548, 0.5049], ["O", "2i", 0.4473, 0.2515, 0.1973]], "relaxed_in": "r²SCAN+U (U = 1 eV on Pu)", "starting_structure": "a calculated one from the Alexandria database"}, "values": {"magnetic_order": "ferrimagnetic", "kind_of_order_is_decided_in_this_method": true, "net_moment_μB_per_formula_unit": 3.0, "magnetisation_T": 0.1, "site_moments_μB": {"Pu2": -3.53, "Pu3": 3.5, "Pu1": 2.79, "O2": -0.05, "O4": 0.04, "O5": -0.04, "O1": -0.04}, "with_spin_orbit": {"sizes_of_spin_moments_μB": {"Pu": {"from": 2.6, "to": 3.35}}, "net_spin_moment_μB_per_formula_unit": 2.83}, "without_it_on_the_same_k_points": {"sizes_of_spin_moments_μB": {"Pu": {"from": 2.79, "to": 3.53}}, "net_spin_moment_μB_per_formula_unit": 3.0}, "list_of_orders_from_another_structure_or_filling": [{"order": "spins opposed in none of the Pu–Pu pairs at 4.35 Å, half at 4.38 Å, half at 6.17 Å and all at 6.20 Å", "energy_meV_per_magnetic_atom": -12.1}, {"order": "parallel spins", "energy_meV_per_magnetic_atom": 0}, {"order": "spins opposed in none of the Pu–Pu pairs at 4.35 Å, half at 4.38 Å, half at 6.17 Å and half at 6.20 Å", "energy_meV_per_magnetic_atom": 1.7}, {"order": "the ground state's order (spins opposed in none of the Pu–Pu pairs at 4.35 Å, all at 4.38 Å, all at 6.17 Å and none at 6.20 Å)", "energy_meV_per_magnetic_atom": 3.6}, {"order": "spins opposed in all of the Pu–Pu pairs at 4.35 Å, all at 4.38 Å, none at 6.17 Å and none at 6.20 Å", "energy_meV_per_magnetic_atom": 49}]}, "ground_state": {"method": "r²SCAN+U", "program": "dft", "energy_above_hull_meV_per_atom": 20}, "notes_on_the_results": {"notes": ["By their coarse meshes of k-points, the list's energies can be several meV off.", "The runs in the list of orders had another structure, spin state or filling of the orbitals than the ground state, so their energies don't measure the coupling of its spins.", "The crystal's relaxation began in space group Im-3m with 20 atoms in the primitive cell, and didn't keep that symmetry.", "Spins are opposed in all of the Pu2–Pu3 pairs at 4.33 Å and in none of the Pu1–Pu3 pairs at 4.34 Å. The pairs that O bridges at over 140° are Pu–O–Pu at 4.34 Å (156 to 158°), half opposed; and Pu–O–Pu at 4.43 Å (178°), all opposed.", "This is the lowest state found from ten collinear starts. The list's distances and energies, per Pu, are from rougher runs with fewer k-points, on the structure to which parallel spins first relaxed. With the two compared states relaxed and with the full k-points, this state lies 3.8 meV per Pu below parallel spins. The order that is lowest in the list ends 4.2 meV per Pu above this one. The list leaves out further states, from +23 up. In the list, the states at 0, +1.7 and +49 are metals.", "Parallel spins gain 65 meV per Pu by a distortion that changes the crystal's symmetry, to which an opposed order led, and the comparison allows for that. Much of that gain may come from another filling of the f orbitals, and not from the atoms' moves.", "The electrons with a U may settle in several states, and this is the lowest that a search found in this cell. The orbitals with a U have less symmetry than the starting structure, and the atoms were free to follow."]}}